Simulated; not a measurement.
{"formula": "Li2Co12P7", "space_group": "P-6", "property": "electric field gradients and quadrupole couplings", "method": {"name": "r²SCAN", "program": "dft", "known_error": "In our tests on 74 crystals, none a known magnet or with a U, 83 quadrupole couplings lay typically 10% from the measured ones, but small ones can be far off, and in four salts with nearly degenerate d orbitals Fe's Mössbauer splittings were mostly 1.6 to 3 times too large."}, "notes": ["The gradients are for atoms at rest. Vzz is the tensor's principal value of largest size. A coupling is the size of eQVzz/h, for the isotope's tabulated quadrupole moment Q (Stone, IAEA, INDC(NDS)-0833, 2021). A site's number counts its element's sites in the structure's order.", "The gradients are those of the magnetic state, whose order, uneven filling of the orbitals or slight distortion can give a site a gradient or an asymmetry that the structure's symmetry forbids. Where it makes a site's atoms differ, the largest is given. An NQR line leaves out the hyperfine field of that order, which would split it.", "The remaining notes are on the crystal's structure and ground state.", "r²SCAN can give a metal moments that are too large, or that the real one lacks, and can choose the wrong order."], "caution": "Some of these results are doubtful; see the notes after them.", "structure": {"cell": {"a": 8.803, "c": 3.455}, "sites": [["Li", "1a", 0, 0, 0], ["Li", "1d", "1/3", "2/3", 0.5], ["Co", "3j", 0.1029, 0.3923, 0], ["Co", "3j", 0.3915, 0.2161, 0], ["Co", "3k", 0.0523, 0.7709, 0.5], ["Co", "3k", 0.5321, 0.0984, 0.5], ["P", "1e", "2/3", "1/3", 0], ["P", "3j", 0.0818, 0.6258, 0], ["P", "3k", 0.2557, 0.0428, 0.5]], "relaxed_in": "r²SCAN", "starting_structure": "a calculated one from the Materials Project"}, "values": {"sites": {"Li1": {"Vzz_1e21_V_per_m2": 0.01}, "Li2": {"Vzz_1e21_V_per_m2": 0.0}, "Co1": {"Vzz_1e21_V_per_m2": -3.98, "asymmetry": 0.24, "Vzz_axis": "at right angles to c", "isotope": "59Co", "quadrupole_coupling_size_MHz": 40.4, "highest_NQR_line_MHz": 8.61}, "Co2": {"Vzz_1e21_V_per_m2": -3.43, "asymmetry": 0.83, "Vzz_axis": "at right angles to c (towards a neighbouring P)", "isotope": "59Co", "quadrupole_coupling_size_MHz": 34.9, "highest_NQR_line_MHz": 6.92}, "Co3": {"Vzz_1e21_V_per_m2": -2.65, "asymmetry": 0.2, "Vzz_axis": "at right angles to c", "isotope": "59Co", "quadrupole_coupling_size_MHz": 27.0, "highest_NQR_line_MHz": 5.75}, "Co4": {"Vzz_1e21_V_per_m2": -0.97, "asymmetry": 0.36, "Vzz_axis": "at right angles to c", "isotope": "59Co", "quadrupole_coupling_size_MHz": 9.81, "highest_NQR_line_MHz": 2.08}, "P1": {"Vzz_1e21_V_per_m2": 4.49, "asymmetry": 0.0}, "P2": {"Vzz_1e21_V_per_m2": 2.45, "asymmetry": 0.89}, "P3": {"Vzz_1e21_V_per_m2": -2.07, "asymmetry": 0.59}}}, "ground_state": {"method": "r²SCAN", "program": "dft", "energy_above_hull_meV_per_atom": 0, "magnetic_order": "antiferromagnetic"}, "notes_on_the_results": {"notes": ["By Löwdin's projections, Co1's d orbitals hold 8.04 electrons, and dxy + dx²−y² − (dxz + dyz)/2 − dz² is −0.04, with z along the axis of Vzz; Co2's d orbitals hold 8.04 electrons, and dxy + dx²−y² − (dxz + dyz)/2 − dz² is −0.06, with z along the axis of Vzz; Co3's d orbitals hold 8.04 electrons, and dxy + dx²−y² − (dxz + dyz)/2 − dz² is +0.04, with z along the axis of Vzz. These counts move charge from anions to cations, so they compare only between sites with like neighbours, and to about 0.03 electron. A positive imbalance makes Vzz more positive, but uneven p orbitals, which aren't counted, often outweigh it.", "At Li2, Vzz is under 0.005 in size, and is counted as zero.", "At Li1, P1, P2 and P3, a coarser mesh of k-points may change the gradient by up to a quarter, or by 0.04 × 10²¹ V/m² where it is small.", "At Li1 the asymmetry comes out as 0.00, and 7Li's coupling and highest NQR line as 0.013 and 0.007 MHz. Only Vzz is given as a value, and it shows only that the gradient is near zero, since in a metal so small a one may be mostly the k-mesh's noise.", "Where the asymmetry is near 1, Vzz's sign and axis say little."]}, "run_times": {"this_property": ["r²SCAN single point with electric field gradients, 2 runs (42 atoms, spin-polarised): 1.9 min (150 k-points) and 2.8 min (288 k-points) on 16 vCPUs (AMD EPYC).", "r²SCAN single point (42 atoms, 252 k-points, spin-polarised): 3.2 min on 16 vCPUs (AMD EPYC).", "Together these used 2.1 vCPU-hours."]}}